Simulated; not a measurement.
{"formula": "CuNb2S4", "space_group": "P3m1", "property": "a calculation that gave no result", "of": {"calculation": "the spins' linear response", "settings": {"transition": "Curie", "functional": "r2SCAN"}}, "method": {"name": "the spins' linear response, for the crystal as relaxed in r²SCAN+rVV10", "program": "dft"}, "caution": "The crystal's structure or ground state is in some doubt; see the notes after the results.", "structure": {"cell": {"a": 3.367, "c": 12.651}, "sites": [["Cu", "1a", 0, 0, 0], ["Nb", "1a", 0, 0, 0.2254], ["Nb", "1b", "1/3", "2/3", 0.7044], ["S", "1a", 0, 0, 0.5852], ["S", "1a", 0, 0, 0.8277], ["S", "1b", "1/3", "2/3", 0.0985], ["S", "1b", "1/3", "2/3", 0.3455]], "relaxed_in": "r²SCAN+rVV10", "starting_structure": "a calculated one from the Materials Project"}, "ground_state": {"method": "r²SCAN+rVV10", "program": "dft", "energy_above_hull_meV_per_atom": 33, "magnetic_order": "ferromagnetic", "kind_of_order_is_decided_in_this_method": false}, "notes_on_the_results": {"notes": ["The calculation in r²SCAN gave no ordering temperature. In this calculation the moments die, so there is nothing to couple.", "The remaining notes are on the crystal's structure and ground state.", "The crystal lies 33 meV per atom above another structure of this formula, one from our own calculations in space group Cm.", "The magnetic order is undecided, since the lowest states are too close to rank with confidence. DFT often gives a metal weak moments that the real one lacks, so this one's may not be real."]}, "run_times": {"this_calculation": ["r²SCAN single point (7 atoms, 144 k-points, spin-polarised, light settings): 10 s on 4 vCPUs (AMD EPYC)."]}}